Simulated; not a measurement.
{"formula": "NaNO2", "space_group": "Imm2", "property": "the optical frequencies, with the atoms that move in each", "method": {"name": "lattice dynamics at Γ, starting from the crystal as relaxed in r²SCAN0", "program": "our DFT code", "run_in": "r²SCAN0", "as_run": ["Our DFT code calculated the vibrations at Γ by perturbation theory in r²SCAN0, for the relaxed crystal."], "in_general": "The harmonic frequencies at the zone centre of the primitive cell are calculated in the ground state's own method and magnetic order, for a metal or an insulator. They leave out the longitudinal shift, anharmonicity and the rest of the zone, so they can't show that a crystal is stable. Against 15 or more crystals' measurements, r²SCAN's and HSE06's highest frequency was typically 2 or 3% off, more if soft. Our DFT code gives the force constants, or VASP the forces on displaced atoms, from which our own scripts take them. The scripts impose the crystal's symmetry and the acoustic sum rule, and find the modes."}, "notes": ["Our DFT code calculated the vibrations at Γ by perturbation theory in r²SCAN0, for the relaxed crystal."], "values": {"lowest_optical_vibration_at_Γ_in_cm⁻¹": 137, "highest_vibration_at_Γ_without_the_longitudinal_shift_in_cm⁻¹": 1456}, "structure": {"cell": {"a": 3.477, "b": 5.346, "c": 5.492}, "sites": [["Na", "2a", 0, 0, 0], ["N", "2a", 0, 0, 0.4656], ["O", "4d", 0, 0.195, 0.5873]], "relaxed_in": "r²SCAN0", "starting_structure": "a measured one from the Crystallography Open Database"}, "notes_on_the_results": {"notes": ["Optical vibrations at Γ in cm⁻¹, each with the element that has the largest share of its kinetic energy: 137 (100% O), 169 (62% Na), 176 (63% O), 214 (55% O), 217 (67% Na), 257 (53% N), 879 (81% O), 1357 (64% N), 1456 (52% N). In a polar crystal these are the transverse frequencies.", "Each element's frequency in cm⁻¹, if one of its atoms moved in every primitive cell, all in step, with the other atoms held, as a root mean square over sites and directions: Na 164, N 906 and O 636. That leaves out the forces between an atom and its own copies, the nearest 3.5 Å away, so an atom that moved alone could be far faster. The root mean square of all the frequencies at Γ, with the three acoustic ones as zero, is 644 cm⁻¹."]}, "run_times": {"this_calculation": ["Our DFT code, r²SCAN0 DFPT Γ-point phonons with their ground state (4 atoms, 7×7×7 k-mesh): 3.4 min on 16 vCPUs (AMD EPYC)."]}}